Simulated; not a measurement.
{"formula": "Y3Pt8Cu", "space_group": "R3m", "property": "Bader charges", "method": {"name": "r²SCAN, with Bader's analysis of the density", "program": "our DFT code", "known_error": "In our tests on over 100 crystals, our DFT code's and VASP's mean charges of an element differed by 0.01 e in the median, and by about 0.3 e at most, in perchlorates, where our DFT code's match a calculation with all the electrons."}, "notes": ["Sites are numbered by element in the order of the structure's list, and are given only where an element's atoms differ by 0.05 e or more.", "A Bader charge is not an oxidation state: in a salt it's usually smaller, and in an alloy it also counts how the atoms share the space.", "Our own script averages the atoms' charges, and gives any maximum of the density on a bond between two like atoms of a non-metal or metalloid to those atoms.", "Electrons between the atoms, as in an electride, count as an atom's unless the density has a maximum there.", "The values leave out spin–orbit coupling."], "values": {"mean_charges_e": {"Y": 1.83, "Pt": -0.7, "Cu": 0.12}, "charges_of_unlike_sites_e": {"Pt1": -0.59, "Pt2": -0.77, "Pt3": -0.71, "Pt4": -0.71}, "mean_basin_volumes_Å3": {"Y": 14.4, "Pt": 19.9, "Cu": 15.3}}, "structure": {"cell": {"a": 5.355, "c": 26.281}, "sites": [["Y", "3a", 0, 0, 0], ["Y", "3a", 0, 0, 0.1305], ["Y", "3a", 0, 0, 0.5216], ["Pt", "3a", 0, 0, 0.3197], ["Pt", "3a", 0, 0, 0.8201], ["Pt", "9b", 0.1668, 0.8332, 0.4036], ["Pt", "9b", 0.1681, 0.8319, 0.9033], ["Cu", "3a", 0, 0, 0.6479]], "relaxed_in": "r²SCAN", "starting_structure": "a calculated one from the Alexandria database"}, "ground_state": {"method": "r²SCAN", "program": "our DFT code", "energy_above_hull_meV_per_atom": 48, "magnetic_order": "none"}, "run_times": {"this_property": ["Our DFT code, r²SCAN single point with Bader charges (12 atoms, 500 k-points): 1.8 min on 4 vCPUs (Intel Xeon)."]}}